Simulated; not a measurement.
{"formula": "ZnTiO3", "space_group": "R-3", "property": "barrier to an ion's migration", "of": {"ion": "Zn", "charge": 2, "mechanism": "vacancy", "path": "the easiest"}, "method": {"name": "r²SCAN in a supercell, on paths from nudged elastic bands in the learned potential PET-MAD", "program": "The DFT code, with UPET 0.3.1 and ASE 3.30 for the paths", "known_error": "For doubly charged ions in crystals without moments we have compared only four barriers with measurements, which plain r²SCAN missed by 0.1 to 0.3 eV, three of them too low."}, "notes": ["The barrier is the least energy, above the lowest form of one isolated vacancy, at which the hops that were found join into an endless path. The energy to make the vacancy, its binding to other defects, and zero-point motion are left out.", "The supercell has 80 atoms and repeats every 10.1 Å, with the crystal's lattice held. The vacancy is made by removing Zn²⁺, against a uniform background charge, so no polaron goes with it.", "The potential's own values and the size corrections come from structures that the learned potential PET-MAD relaxed and DFT didn't. The potential was trained on r²SCAN, and has no notion of charge.", "Each energy has its own size correction, for the strain between the defect and its periodic copies, which the potential finds in a cell of 320 atoms. By a sum over point charges, the charge's interaction with its copies makes the barrier too high by about 0.7 eV divided by the static permittivity, which wasn't calculated.", "Fixed settings of the search for hops, unless a run says otherwise: BFGS relaxes the defect's forms to 0.015 eV/Å or for 150 steps, whichever comes first. A band starts with 5 to 9 images between its ends, and has springs of 1 eV/Å² and the improved tangent. FIRE moves it to 0.3 eV/Å or for 25 steps, and then, with its top image climbing and looser limits for the others, to 0.04 eV/Å or for 80 steps. A band that passes a resting place is split there. A top image that hasn't settled is then moved on its own, by BFGS. A hop is given up if its ends relax to other places, if over 0.12 eV/Å is left on its top image, or if an atom jumps over 2.2 Å between images. In a larger cell BFGS relaxes each form and saddle to 0.01 eV/Å or for 110 steps, with a saddle kept from moving along its band. Any band still running 120 minutes into the search is stopped, and so is any relaxation at 180 minutes.", "Fixed settings of DFT's correction of a hop: it takes up to 10 quasi-Newton steps, which start from the potential's force constants and move no atom over 0.2 Å. They end once the next is predicted to change the energy by under 0.02 eV, or 0.06 after the last that is allowed, and that change is added. A saddle whose first forces reach 0.15 eV/Å (rms) is also tested by a step off it, if any step is left.", "The remaining notes are on the crystal's structure and ground state.", "In a wide-gap oxide of Ti, V, Nb, Ta, Mo or W, the gap in r²SCAN is typically 0 to 15% below the measured edge of absorption, by our tests."], "caution": "Some of these results are doubtful; see the notes after them.", "values": {"barrier_eV": 0.77, "path_crosses_the_crystal": "in all three directions", "hops_calculated_in_DFT": [{"between": "two Zn sites", "length_Å": 3.02, "saddle_above_the_lowest_form_eV": 0.77}], "neighbours_of_the_moving_ion": {"at_the_limiting_saddle": "2 O at 1.77 Å", "nearest_other_atom_there": "O at 2.12 Å", "nearest_O_there_had_they_not_moved": "1.51 Å", "nearest_O_when_it_is_on_its_lattice_site": "6 at 2.02 to 2.23 Å"}, "size_correction_in_the_barrier_eV": -0.06, "by_the_learned_potential_alone": {"barrier_eV": 0.72, "energies_along_the_limiting_hop_without_size_correction_eV": [0.0, 0.21, 0.61, 0.78, 0.56, 0.21, 0.0], "limiting_hop_bows_by_Å": 0.2}}, "structure": {"cell": {"a": 5.071, "c": 13.874}, "sites": [["Zn", "6c", 0, 0, 0.1395], ["Ti", "6c", 0, 0, 0.3542], ["O", "18f", 0.0163, 0.3702, 0.9209]], "relaxed_in": "r²SCAN", "starting_structure": "a calculated one from the Materials Project"}, "ground_state": {"method": "r²SCAN", "program": "dft", "energy_above_hull_meV_per_atom": 9, "magnetic_order": "none"}, "notes_on_the_results": {"notes": ["For the vacancy, DFT's energy is that of a structure which the potential relaxed and DFT didn't, since DFT's forces on it were already small. The path that was followed crosses the crystal in the ab plane. With other hops, which only the potential followed here and puts no higher than the limiting one, a path crosses the crystal in all three directions.", "On the potential's vacancy and saddle, r²SCAN found forces of 0.07 eV/Å (rms). Relaxing the saddle in r²SCAN moved atoms by up to 0.08 Å. That took 1 step for the saddle.", "Joining hops into one network in all three directions takes 0.77 eV, by a calculation that rests partly on structures which only the potential relaxed.", "In the supercell the potential has 0.78 eV for the saddle that limits its own easiest path, and on the same structures, with no atom moved, a second potential, PET-OMat, has 0.90 eV.", "The search follows a limited number of forms and hops, and can miss a lower path. Of 4 candidate hops, 2 were followed to a saddle.", "The remaining notes are on the crystal's structure and ground state.", "Only estimates put some other structures of this formula higher, so one may still be lower. They rest partly on a stored DFT result in the DFT code's r²SCAN, and partly on structures that a learned potential relaxed, and DFT didn't."]}, "run_times": {"this_property": ["The learned potential PET-MAD, relaxations and nudged elastic bands for a vacancy's hops (79 atoms, at least 2 paths, minima and saddles relaxed again with 319 atoms): 3.1 min on 16 vCPUs (Intel Xeon).", "The learned potential PET-MAD, finite-difference Hessian to precondition DFT's steps, 2 runs (79 atoms): 2.1 min each on 4 vCPUs (AMD EPYC).", "r²SCAN single point, 3 runs (79 atoms, 1 k-point, charged cell): 15 to 18 s each on 4 vCPUs (AMD EPYC), summing to 48 s.", "Together these used 69 vCPU-minutes."]}}